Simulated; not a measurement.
{"subject": "2H-WS₂ with V on 4.17% of the W sites (7.7×10²⁰ cm⁻³)", "series": ["Dopants on 4.17% of the W sites of 2H-WS₂ (7.7×10²⁰ cm⁻³)", "V on W in 2H-WS₂"], "host": {"name": "2H-WS₂", "space_group": "P6_3/mmc", "conventional_vectors_ang": {"a": [3.17, 0.0, 0.0], "b": [-1.585, 2.746, 0.0], "c": [0.0, 0.0, 12.494]}, "about": "Its lattice was relaxed beforehand in our DFT code, with r²SCAN+rVV10. It's the bulk layered crystal, and not a monolayer. Where the cell has several layers, only one holds a dopant.", "conduction_edge_at": "0.53 of the way from Γ to K", "valence_edge_at": "Γ"}, "cell": {"about": "One neutral dopant in a periodic cell with the undoped lattice, so the dopants form an ordered array, all of them substitutional, with no pairs, clusters or compensating defects. It doesn't show whether so much can be dissolved, or how much of it would be active in a real sample. In particular, one neutral dopant can't form a negative DX centre by taking another's electron.", "formula": "W23S48V", "nearest_dopants_apart_ang": 11.0, "vectors_ang": [[0.0, -10.983, 0.0], [-9.511, -5.491, 0.0], [0.0, 0.0, -12.494]]}, "structure": {"method": "r²SCAN+rVV10 in VASP 6.6.1 (our patched build), on a k-mesh of 3×3×3, through Γ, with our own optimiser. PBEsol first relaxed 6 starts with no symmetry in a cell of 72 atoms: the dopant on its site, with its neighbours moved out or in, with a bond broken in either of two ways, and shaken. r²SCAN+rVV10 then relaxed the lowest few there, each with the symmetry that it nearly had, and the best once more with no symmetry and a bond stretched. A form with less symmetry is taken only if it's lower by about 0.03 eV. In r²SCAN+rVV10, a dopant whose valence differs from the replaced atom's began with a moment, and unless one is given lost it, or was lower without it. A hybrid's own relaxation, which wasn't run, might trap a carrier that this leaves free.", "site": "W site, beside 6 S", "point_group": "-6m2", "keeps_the_site's_symmetry": true, "dopant's_move_ang": 0.0, "bonds_ang": ["S 2.357", "S 2.357", "S 2.357", "S 2.357", "S 2.357", "S 2.357"], "the_replaced_atom's_bonds_ang": ["S 2.409", "S 2.409", "S 2.409", "S 2.409", "S 2.409", "S 2.409"], "atoms_near_the_dopant_ang": ["V 0.000 0.000 0.000", "S 0.000 1.793 1.531", "S 0.000 1.793 -1.530", "S -1.553 -0.896 1.531", "S -1.553 -0.896 -1.530", "S 1.553 -0.896 1.531", "S 1.553 -0.896 -1.530", "W -1.587 -2.742 0.000", "W 3.168 -0.003 0.000", "W 1.587 -2.742 0.000", "W -1.581 2.746 0.000", "W -3.168 -0.003 0.000", "W 1.581 2.746 0.000", "S 3.165 1.827 1.561", "S 3.165 1.827 -1.561", "S 0.000 -3.655 1.561", "S 0.000 -3.655 -1.561", "S -3.165 1.827 1.561", "S -3.165 1.827 -1.561"]}, "lattice_strain": {"method": "r²SCAN+rVV10 in VASP 6.6.1 (our patched build): the doped cell's stress, less the undoped cell's and corrected for the plane waves' cutoff and the forces left on its atoms, over the host's stiffness. This is the strain that would free the cell, to first order, averaged over the dopant's orientations. It includes the free carriers' own effect. The bands below are at the undoped lattice, and the gap's further change is the undoped host's under this strain, in r²SCAN+rVV10.", "known_error": "Against measured lattices, for 17 dopants in Si, Ge, diamond, GaAs, GaSb and two oxides, the median error in the strain over the dopants' density was 0.25 Å³, or 9%, with every sign right, which passed our check. In those oxides, Nb's in SrTiO₃ was 1% too large, and Sn's in In₂O₃ 37% too small. It has no layered host.", "mean_linear_strain_percent": -0.211, "by_axis_percent": {"across c": 0.11, "along c": -0.852}, "linear_strain_over_the_dopants'_density_ang3": -2.75, "gap's_further_change_eV": -0.046}, "bands": {"method": "Each method is a self-consistent run in VASP 6.6.1 (our patched build) on the structure above, with a Gaussian smearing of 0.08 eV and no spin–orbit coupling. Our own script unfolds its orbitals by projecting them on the host's Bloch states. A doped cell's band edge is where most of the weight of the host's edge state has gone, so the dopant's own states may lie in the gap beyond it. Where the dopant splits degenerate states, an edge or valley is the mean of those that fold onto one k-point of the cell. Changes are from the same cell with no dopant, and an edge's own shift is against the mean potential at the cores of the host's atoms beyond the dopant's neighbours. A share on an atom is that of the weight within all the atoms' spheres. Carriers count as free where over half of their orbital (or 35%, if that gives a whole number of them) lies on the host's few states nearest the edge, or nearly all on its nearest dozen, and the edge itself holds some. Two filled orbitals that share one such state evenly count as one. The plane waves reach 330 eV, with the PAW files S_GW, V_sv and W_sv. The undoped host's Fermi surface for that many carriers comes from fine k-meshes of its primitive cell, in the same method, at 0 K, and gives the rigid bands' values. The unfolded band's shift and slope at 2 pairs of k-points then give the values with the dopant, and those with the same carriers in a uniform background in its place. Those points lie away from the array's Bragg planes, on HSE06's surface for the nearest of 0.5, 1, 2 or 3 carriers in the cell. An ordered array also slows an orbital just by mixing in the host's states that it folds nearby, as a random alloy wouldn't. So the slope is divided by that which the same mixture of up to 14 of the nearest would have in the rigid bands. The Fermi level and the edges keep the array's repulsion between those states, except among nearly level ones, whose mean is taken. The optical mass is ne²/ε₀ωp², with ωp unscreened, so a measured plasma edge lies lower by about √ε∞. It has no enhancement by phonons. None of these functionals has the carriers' dynamical screening, which narrows a real doped crystal's gap, and only the hybrid has part of their exchange. The array folds host states near the valence edge onto each other, and the dopant's self-consistent potential mixes them. The scattering potential is the root-mean-square matrix element between those that first become nearly level, about 0.67 eV from the edge and 0.66 Å⁻¹ apart, times the cell's volume. Where a second band is nearly level at the same wavevector, the mean includes the element with it too, which may be zero by symmetry. In the Born approximation the rate of scattering between them goes as its square. It isn't a mobility, and says nothing of scattering between other states. It's left out where the dopant mixes them strongly with further levels. Levels are from the doped cell's valence edge, and their ranges are over the k-points that were run. The dopant's own are the states with over a quarter of their weight on it, within the energies that were looked at.", "known_error": "The masses missed our check against measured plasma energies: for 10 pairs of host and dopant, HSE06's median error was 32%, and the meta-GGAs' 19 to 34%. In HSE06, Mo in In₂O₃ got no mass, and counts as a miss. P in Ge was within 1%, Sn in In₂O₃ about 10% too light, C in GaAs 45% too heavy, and Nb in SrTiO₃ 65% too light. Two labs' masses for Al in ZnO themselves differ by a factor of 1.8. The rise of the absorption edge, or of the Fermi level over the valence edge, missed our check: for 10 donors in oxides and GaN, HSE06's was always above the measured one, by a median of 0.24 eV, or 82%, and the meta-GGAs' by 0.23 to 0.29 eV. It had the right order in 39 of the 41 pairs of one lab's samples that differ by over 0.05 eV. The gap's narrowing by carriers missed our check: for Si in β-Ga₂O₃ and Zn in GaAs, HSE06 gave only about 12% of that inferred from measurements, and the meta-GGAs about 5%. In our tests on F in ZnO and Al in Si, a cutoff of 620 eV with finer grids moved the meta-GGAs' change of gap, Fermi level and mass by at most 1%. For Al in 54 atoms of Si, a finer k-mesh moved HSE06's by 3%, 1% and under 1%. The array's shape matters. For 147 dopants in two shapes of cell, scaled to one concentration, r²SCAN's change of gap differed by a median of 0.012 eV (28% of it), and for one in ten by over 0.04 eV, or more than its own size. Between two shapes of cell, for 120 donors and acceptors in r²SCAN, the dopant's effect on the Fermi level differed by a median of 0.006 eV (2% of its depth), and for one in ten by over 0.04 eV (9%). Its effect on the mass differed by under 4% of the mass for nine in ten. ", "HSE06, a screened hybrid": {"k_mesh": "2×2×2, shifted off Γ", "spin": "It was run without spin.", "outcome": "Each dopant gives 1 free hole to the host's valence band, or 7.7×10²⁰ cm⁻³.", "undoped_gap_eV": 1.576, "gap_change_eV": -0.092, "conduction_edge": {"shift_eV": 0.044, "weight_kept_percent": 99, "on_the_dopant_percent": 2.1}, "valence_edge": {"shift_eV": 0.136, "weight_kept_percent": 97, "on_the_dopant_percent": 7.1}, "next_valleys": [{"band": "conduction", "at": "0.25 of the way from K to H", "from_the_edge_when_undoped_eV": 0.122, "change_eV": -0.045}], "free_holes": {"with_the_dopant": {"fermi_level_below_the_valence_edge_eV": 0.44, "fermi_level_below_the_conduction_edge_eV": 1.924, "optical_mass_in_electron_masses": 0.721, "unscreened_plasma_energy_eV": 1.21}, "undoped_in_a_uniform_background": {"gap_change_eV": -0.039, "fermi_level_below_the_valence_edge_eV": 0.469, "optical_mass_in_electron_masses": 0.702, "unscreened_plasma_energy_eV": 1.23}, "undoped_with_rigid_bands": {"fermi_level_below_the_valence_edge_eV": 0.454, "optical_mass_in_electron_masses": 0.721, "optical_mass_by_axis": {"across c": 0.682, "along c": 0.817}, "unscreened_plasma_energy_eV": 1.21, "states_at_the_fermi_level_per_eV_cm3": 2.9e+21}}, "band_at_the_fermi_surface": {"slope_over_the_undoped_band's": 1.0, "at_each_pair_of_k_points": [1.0, 1.0], "with_only_the_seven_nearest_put_down_to_the_array": 0.98, "with_the_array's_own_slowing": 0.92, "weight_kept_percent": 90, "on_the_dopant_percent": 11.0, "mostly_in_its_shell": "d", "on_the_replaced_atom_when_undoped_percent": 2.9}, "scattering_potential_for_holes_eV_ang3": 81.0, "dopant's_own_levels": [{"shell": "d", "lies": "in the conduction band", "mean_eV": 2.17, "filled_percent": 0, "on_the_dopant_percent": 26}], "energies_looked_at_eV": [-1.7, 2.8]}, "r²SCAN, a meta-GGA": {"k_mesh": "5×5×5, through Γ", "spin": "It was run without spin.", "outcome": "Each dopant gives 1 free hole to the host's valence band, or 7.7×10²⁰ cm⁻³.", "undoped_gap_eV": 1.149, "gap_change_eV": -0.054, "conduction_edge": {"shift_eV": 0.038, "weight_kept_percent": 98, "on_the_dopant_percent": 2.4}, "valence_edge": {"shift_eV": 0.092, "weight_kept_percent": 97, "on_the_dopant_percent": 7.7}, "next_valleys": [{"band": "conduction", "at": "0.25 of the way from K to H", "from_the_edge_when_undoped_eV": 0.168, "change_eV": -0.036}], "free_holes": {"with_the_dopant": {"fermi_level_below_the_valence_edge_eV": 0.39, "fermi_level_below_the_conduction_edge_eV": 1.485, "optical_mass_in_electron_masses": 0.802, "unscreened_plasma_energy_eV": 1.15}, "undoped_in_a_uniform_background": {"gap_change_eV": 0.009, "fermi_level_below_the_valence_edge_eV": 0.423, "optical_mass_in_electron_masses": 0.774, "unscreened_plasma_energy_eV": 1.17}, "undoped_with_rigid_bands": {"fermi_level_below_the_valence_edge_eV": 0.424, "optical_mass_in_electron_masses": 0.772, "optical_mass_by_axis": {"across c": 0.728, "along c": 0.878}, "unscreened_plasma_energy_eV": 1.17, "states_at_the_fermi_level_per_eV_cm3": 3.1e+21}, "rigid_bands'_change_with_spin_orbit_coupling": {"fermi_level's_depth_eV": -0.001, "optical_mass_percent": 1}}, "band_at_the_fermi_surface": {"slope_over_the_undoped_band's": 0.96, "at_each_pair_of_k_points": [0.96, 0.96], "with_only_the_seven_nearest_put_down_to_the_array": 0.93, "with_the_array's_own_slowing": 0.87, "weight_kept_percent": 88, "on_the_dopant_percent": 12.0, "mostly_in_its_shell": "d", "on_the_replaced_atom_when_undoped_percent": 2.8}, "scattering_potential_for_holes_eV_ang3": 81.0, "dopant's_own_levels": [{"shell": "d", "lies": "in the conduction band", "mean_eV": 1.79, "range_eV": [1.26, 2.34], "filled_percent": 0, "on_the_dopant_percent": 32}], "energies_looked_at_eV": [-1.6, 2.3]}, "TASK, a meta-GGA made for band gaps": {"k_mesh": "5×5×5, through Γ", "spin": "It was run without spin.", "outcome": "Each dopant gives 1 free hole to the host's valence band, or 7.7×10²⁰ cm⁻³.", "undoped_gap_eV": 1.374, "gap_change_eV": -0.072, "conduction_edge": {"shift_eV": 0.033, "weight_kept_percent": 97, "on_the_dopant_percent": 6.2}, "valence_edge": {"shift_eV": 0.105, "weight_kept_percent": 96, "on_the_dopant_percent": 7.9}, "next_valleys": [{"band": "conduction", "at": "0.25 of the way from K to H", "from_the_edge_when_undoped_eV": 0.022, "change_eV": -0.024}], "free_holes": {"with_the_dopant": {"fermi_level_below_the_valence_edge_eV": 0.402, "fermi_level_below_the_conduction_edge_eV": 1.704, "optical_mass_in_electron_masses": 0.77, "unscreened_plasma_energy_eV": 1.17}, "undoped_in_a_uniform_background": {"gap_change_eV": 0.005, "fermi_level_below_the_valence_edge_eV": 0.44, "optical_mass_in_electron_masses": 0.744, "unscreened_plasma_energy_eV": 1.19}, "undoped_with_rigid_bands": {"fermi_level_below_the_valence_edge_eV": 0.441, "optical_mass_in_electron_masses": 0.743, "optical_mass_by_axis": {"across c": 0.698, "along c": 0.853}, "unscreened_plasma_energy_eV": 1.19, "states_at_the_fermi_level_per_eV_cm3": 3e+21}}, "band_at_the_fermi_surface": {"slope_over_the_undoped_band's": 0.97, "at_each_pair_of_k_points": [0.97, 0.96], "with_only_the_seven_nearest_put_down_to_the_array": 0.93, "with_the_array's_own_slowing": 0.85, "weight_kept_percent": 86, "on_the_dopant_percent": 12.0, "mostly_in_its_shell": "d", "on_the_replaced_atom_when_undoped_percent": 2.8}, "scattering_potential_for_holes_eV_ang3": 92.0, "dopant's_own_levels": [{"shell": "d", "lies": "in the conduction band", "mean_eV": 1.82, "range_eV": [1.34, 1.95], "filled_percent": 0, "on_the_dopant_percent": 35}], "energies_looked_at_eV": [-1.5, 2.4]}, "LAK, a meta-GGA made for gaps and bonding": {"k_mesh": "5×5×5, through Γ", "spin": "It was run without spin.", "outcome": "Each dopant gives 1 free hole to the host's valence band, or 7.7×10²⁰ cm⁻³.", "undoped_gap_eV": 1.193, "gap_change_eV": -0.061, "conduction_edge": {"shift_eV": 0.038, "weight_kept_percent": 98, "on_the_dopant_percent": 2.9}, "valence_edge": {"shift_eV": 0.099, "weight_kept_percent": 97, "on_the_dopant_percent": 7.9}, "next_valleys": [{"band": "conduction", "at": "0.25 of the way from K to H", "from_the_edge_when_undoped_eV": 0.163, "change_eV": -0.034}], "free_holes": {"with_the_dopant": {"fermi_level_below_the_valence_edge_eV": 0.402, "fermi_level_below_the_conduction_edge_eV": 1.534, "optical_mass_in_electron_masses": 0.783, "unscreened_plasma_energy_eV": 1.16}, "undoped_in_a_uniform_background": {"gap_change_eV": 0.003, "fermi_level_below_the_valence_edge_eV": 0.437, "optical_mass_in_electron_masses": 0.756, "unscreened_plasma_energy_eV": 1.18}, "undoped_with_rigid_bands": {"fermi_level_below_the_valence_edge_eV": 0.437, "optical_mass_in_electron_masses": 0.756, "optical_mass_by_axis": {"across c": 0.715, "along c": 0.852}, "unscreened_plasma_energy_eV": 1.18, "states_at_the_fermi_level_per_eV_cm3": 3e+21}}, "band_at_the_fermi_surface": {"slope_over_the_undoped_band's": 0.96, "at_each_pair_of_k_points": [0.97, 0.96], "with_only_the_seven_nearest_put_down_to_the_array": 0.94, "with_the_array's_own_slowing": 0.87, "weight_kept_percent": 88, "on_the_dopant_percent": 12.0, "mostly_in_its_shell": "d", "on_the_replaced_atom_when_undoped_percent": 2.9}, "scattering_potential_for_holes_eV_ang3": 83.0, "dopant's_own_levels": [{"shell": "d", "lies": "in the conduction band", "mean_eV": 1.79, "range_eV": [1.28, 2.32], "filled_percent": 0, "on_the_dopant_percent": 32}], "energies_looked_at_eV": [-1.5, 2.3]}}, "repeat_in_a_second_code": {"method": "This case was drawn to be run in PBEsol in both VASP and Quantum ESPRESSO 7.5 (PseudoDojo's norm-conserving potentials, at 90 Ry), on the same structure and k-points. That tests the programs and potentials, and not the functional or our unfolding, since both take VASP's weights. Nor are these strains predictions, as the atoms aren't at rest in PBEsol.", "gap_change_eV": {"VASP": -0.04, "Quantum ESPRESSO": -0.041, "difference_percent": -3}, "valence_band's_slope_over_the_undoped_one's": {"VASP": 0.962, "Quantum ESPRESSO": 0.961, "difference_percent": 0}, "scattering_potential_for_holes_eV_ang3": {"VASP": 73, "Quantum ESPRESSO": 74, "difference_percent": 1}, "linear_strain_over_the_dopants'_density_ang3": {"VASP": -2.8, "Quantum ESPRESSO": -2.71, "difference_percent": 3}}, "run_times": ["PBEsol bands of the doped cell in Quantum ESPRESSO (72 atoms): 3,726 s on 32 vCPUs (AMD EPYC).", "PBEsol bands of the undoped cell in Quantum ESPRESSO (72 atoms): 3,704 s on 32 vCPUs (Intel Xeon)."]}